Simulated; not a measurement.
{"material": "amorphous SiO₂/largely crystalline HfO₂ with an oxide layer of 75% Ba and 25% Eu", "family": "dipole layers between amorphous silica and largely crystalline hafnia", "design": {"dopant": "Eu", "codopant": "Ba", "share": 75}, "added_cations_1e14_per_cm2": {"Ba": 5.44, "Eu": 1.81}, "method": "Learned potentials made this structure. NEP89 quenched the two films, and PET-MAD relaxed them, and then, with every mass set to 25 u, melted the middle of the stack at 5000 K, held it at 3200 K for 4.5 ps, cooled it to 1400 K in 9 ps and then to 100 K, and relaxed it. r²SCAN in VASP at 420 eV (PAW, Γ point, dipole correction) then relaxed it for up to 12 steps, towards 0.12 eV/Å. Atoms tagged 0 stayed where the potentials put them, and those tagged 2 moved as one body. A threshold shift is the vacuum step of a blank, which is the same stack with a layer of HfO₂, less this stack's. The learned potential is poor for open 4f shells, so it melted Y in place of Eu, and only the DFT relaxation tells the two apart. There Eu is trivalent, with its 4f electrons held in the core, so their levels are left out of the gap. Our DFT code has no PAW file of Eu, Gd or Yb with 4f in the core, so VASP calculated these cells. The undoped ones are our DFT code's.", "check_against_measurements": "This method missed its check: for six elements, differences between mean shifts were 0.32 V off, where 0.25 was allowed and predicting no change gives 0.44. That supports a large change's direction, and not its size. The other quantities are unchecked. No measured shift was compared for Ba. No measured shift was compared for Eu.", "limits": "There is no silicon channel, gate metal or fixed charge, and the layer was put at the interface by hand. The potentials have no explicit long-range electrostatics. PET-MAD's energies favour large dipoles more than r²SCAN's do, so it probably exaggerates differences between layers. The slab's free faces can set its gap. The melt's height is fixed by an assumed volume for each oxide, which the added thickness mostly repeats.", "note": "This is one small glass. Its step scatters from glass to glass by 0.6 to 1.2 V, depending on the layer, so only the mean of many is a prediction. A state's shares are of its weight inside VASP's PAW spheres, and another division would give other shares.", "zero_of_the_shifts": "The blank only adds HfO₂ to HfO₂, which should shift nothing, yet its vacuum step lies 0.26 ± 0.05 V from that of the stack with no layer, for an unknown cause. So the zero of these shifts is unsure by about that much, and those from the blank were mostly more negative than the measured ones.", "threshold_shift_of_all_cells_V": {"mean": -1.198, "standard_error": 0.086, "cells": 127, "mean_from_the_stack_with_no_layer": -0.934}, "r2SCAN": {"vacuum_step_hafnia_less_silica_eV": -0.371, "slab_gap_eV": 4.005, "highest_filled_state_shares": {"O": 0.9, "Si": 0.0, "Hf": 0.06, "Ba": 0.03, "Eu": 0.01}, "lowest_empty_state_shares": {"O": 0.54, "Si": 0.27, "Hf": 0.04, "Ba": 0.08, "Eu": 0.06}, "threshold_shift_V": -0.645, "largest_force_left_eV_per_angstrom": 0.13, "dopants": {"Ba": {"effective_coordination_number": 4.79, "oxygen_bond_angstrom": 2.679, "share_of_its_oxygens_on_Si": 0.39, "share_of_its_oxygens_on_Hf": 0.5}, "Eu": {"effective_coordination_number": 5.21, "oxygen_bond_angstrom": 2.261, "share_of_its_oxygens_on_Si": 0.4, "share_of_its_oxygens_on_Hf": 0.4}}, "Si_O_Si_bridges": 45, "oxygens_on_one_Si": 6, "O_O_bonds": 0}, "structure_from_the_learned_potentials": {"cell_angstrom": [10.5, 10.5, 30.0], "elements": "O Si O O O Si Si Si Si O O Si O O O O Si O O O O O O Si O Si O O O O O Si O O O O Si O O Si O O Si O Si Si O O O Si Si Si Si O Si Si O Si O O O Si Si O O O O O O O O O O Hf O O O Hf Hf Hf O O O Hf O O O O Hf Hf Hf Hf O Hf Hf O O O O O Hf Hf O O O Hf Hf Hf O O O O O O O Hf O O O O O O O Hf O O Hf Hf Hf O O Hf O O O O Hf O O O O O O Hf Ba Ba Ba O O O Ba Ba Eu Eu O O Ba O O O O", "tags": "10011101111111000001100011010111011110101011100001010001110100000111000122221112212121111111212211222121222122221112111221121212211122112211221211111111111111111", "positions_angstrom": [[5.725, 9.867, 12.649], [4.524, 10.298, 6.019], [1.972, 4.996, 6.565], [3.305, 0.144, 9.91], [1.814, 4.033, 10.68], [5.149, 0.78, 13.268], [3.104, 3.962, 7.135], [9.669, 6.034, 11.965], [6.094, 9.612, 11.065], [0.983, 8.294, 10.638], [8.206, 6.451, 12.575], [1.578, 7.748, 12.082], [3.81, 1.058, 12.258], [7.241, 3.654, 11.011], [4.598, 0.019, 7.657], [3.506, 0.895, 5.356], [0.924, 6.164, 7.03], [7.426, 4.479, 6.412], [9.435, 8.549, 8.729], [10.025, 4.471, 11.988], [7.313, 8.547, 11.201], [1.912, 10.171, 6.961], [0.801, 6.593, 8.6], [9.848, 1.529, 6.363], [0.346, 6.837, 12.758], [7.003, 6.96, 11.544], [3.828, 8.836, 5.795], [8.334, 1.657, 12.248], [4.62, 3.964, 6.468], [10.419, 2.193, 10.709], [4.267, 4.879, 11.215], [10.469, 7.578, 9.565], [3.237, 8.404, 8.314], [5.828, 0.68, 10.527], [7.759, 3.735, 13.786], [1.228, 2.705, 12.944], [4.269, 1.207, 10.669], [7.57, 10.186, 7.612], [5.93, 2.154, 12.919], [2.565, 8.672, 6.839], [10.247, 0.011, 12.227], [9.697, 3.078, 6.77], [7.32, 2.929, 12.488], [5.572, 6.862, 12.286], [4.145, 6.013, 12.401], [2.15, 1.126, 6.239], [9.974, 0.565, 7.676], [9.91, 5.659, 6.646], [6.497, 2.114, 6.999], [3.345, 4.102, 10.148], [7.138, 0.727, 6.429], [9.449, 0.985, 11.256], [8.919, 4.444, 7.118], [8.658, 4.427, 8.737], [4.135, 9.626, 8.942], [7.285, 4.574, 9.663], [5.18, 8.868, 9.931], [0.663, 3.353, 11.594], [6.092, 4.233, 8.614], [1.933, 8.802, 13.226], [2.488, 2.455, 7.135], [8.942, 10.105, 8.495], [6.124, 3.7, 7.071], [1.508, 7.546, 6.356], [8.492, 1.073, 5.584], [7.014, 6.085, 10.189], [8.737, 0.271, 9.97], [9.582, 6.578, 10.459], [3.309, 4.565, 8.6], [6.03, 0.002, 5.483], [0.724, 1.404, 5.506], [4.041, 2.638, 10.082], [3.598, 2.762, 22.826], [5.348, 3.878, 23.107], [0.102, 5.288, 22.626], [5.342, 5.249, 24.576], [1.887, 6.66, 20.679], [7.234, 0.052, 20.514], [7.108, 5.382, 20.564], [7.101, 1.295, 24.217], [7.099, 0.039, 22.635], [8.888, 9.355, 20.994], [1.847, 10.499, 24.589], [5.343, 3.077, 18.923], [7.096, 8.012, 22.818], [5.308, 9.668, 20.881], [0.018, 9.434, 18.909], [8.638, 2.813, 17.126], [1.813, 8.098, 19.053], [3.408, 0.188, 20.572], [0.158, 5.505, 20.454], [1.904, 2.822, 19.231], [3.587, 5.289, 22.626], [8.953, 2.866, 19.077], [8.852, 3.877, 23.11], [8.845, 5.252, 24.577], [3.93, 1.803, 19.591], [5.343, 4.145, 20.934], [8.854, 10.5, 24.587], [5.349, 10.5, 24.59], [5.346, 9.13, 23.117], [3.595, 5.568, 20.396], [3.596, 0.038, 22.633], [2.118, 2.178, 17.385], [0.101, 2.762, 22.828], [3.592, 6.54, 24.211], [1.849, 3.88, 23.114], [0.011, 0.239, 20.498], [0.1, 0.04, 22.629], [0.095, 8.014, 22.821], [5.352, 2.442, 24.637], [1.841, 7.692, 24.641], [8.863, 4.135, 20.966], [5.582, 6.683, 20.192], [6.685, 1.509, 19.194], [3.6, 1.293, 24.217], [8.682, 6.624, 20.317], [1.779, 9.336, 20.906], [8.513, 7.274, 17.148], [1.851, 2.442, 24.644], [5.347, 7.69, 24.639], [0.221, 6.838, 18.859], [1.728, 1.382, 20.712], [7.094, 6.543, 24.206], [0.153, 4.066, 19.039], [7.091, 5.288, 22.622], [5.126, 8.325, 18.948], [8.847, 9.13, 23.113], [0.101, 1.291, 24.217], [1.502, 0.755, 15.022], [3.527, 6.994, 18.794], [8.978, 8.001, 18.871], [7.103, 2.763, 22.823], [8.842, 7.692, 24.638], [8.807, 1.387, 20.605], [1.887, 4.174, 20.97], [1.845, 9.13, 23.114], [3.594, 8.013, 22.827], [5.428, 3.073, 16.979], [3.52, 4.245, 18.905], [1.845, 5.25, 24.588], [8.85, 2.443, 24.644], [7.18, 9.172, 19.015], [0.095, 6.544, 24.211], [9.662, 2.156, 14.787], [7.264, 4.83, 16.266], [10.012, 8.165, 15.276], [7.151, 4.262, 18.913], [4.765, 0.59, 14.779], [3.471, 9.562, 18.928], [3.662, 8.21, 15.38], [3.41, 2.983, 15.402], [1.69, 0.467, 13.005], [0.869, 0.283, 17.071], [1.646, 8.619, 16.997], [9.393, 10.411, 16.097], [6.856, 0.346, 16.755], [0.065, 1.535, 18.851], [3.913, 5.606, 13.918], [2.912, 6.909, 11.78], [5.436, 8.478, 17.064]]}, "structure_after_r2SCAN": {"cell_angstrom": [10.5, 10.5, 30.0], "elements": "O Si O O O Si Si Si Si O O Si O O O O Si O O O O O O Si O Si O O O O O Si O O O O Si O O Si O O Si O Si Si O O O Si Si Si Si O Si Si O Si O O O Si Si O O O O O O O O O O Hf O O O Hf Hf Hf O O O Hf O O O O Hf Hf Hf Hf O Hf Hf O O O O O Hf Hf O O O Hf Hf Hf O O O O O O O Hf O O O O O O O Hf O O Hf Hf Hf O O Hf O O O O Hf O O O O O O Hf Ba Ba Ba O O O Ba Ba Eu Eu O O Ba O O O O", "tags": "10011101111111000001100011010111011110101011100001010001110100000111000122221112212121111111212211222121222122221112111221121212211122112211221211111111111111111", "positions_angstrom": [[5.741, 9.953, 12.62], [4.524, 10.298, 6.019], [1.972, 4.996, 6.565], [3.289, 0.152, 9.878], [1.776, 4.048, 10.61], [5.109, 0.86, 13.216], [3.104, 3.962, 7.135], [9.69, 6.057, 11.936], [6.093, 9.648, 11.049], [0.998, 8.321, 10.569], [8.239, 6.522, 12.539], [1.61, 7.771, 11.996], [3.805, 1.107, 12.18], [7.214, 3.707, 10.976], [4.598, 0.019, 7.657], [3.506, 0.895, 5.356], [0.924, 6.164, 7.03], [7.426, 4.479, 6.412], [9.435, 8.549, 8.729], [9.98, 4.471, 11.938], [7.329, 8.599, 11.181], [1.912, 10.171, 6.961], [0.801, 6.593, 8.6], [9.848, 1.529, 6.363], [0.41, 6.829, 12.69], [7.033, 7.005, 11.497], [3.828, 8.836, 5.795], [8.329, 1.766, 12.224], [4.62, 3.964, 6.468], [10.565, 2.041, 10.902], [4.253, 4.876, 11.206], [10.471, 7.588, 9.544], [3.237, 8.404, 8.314], [5.825, 0.695, 10.451], [7.673, 3.913, 13.699], [1.321, 2.934, 12.989], [4.273, 1.226, 10.604], [7.57, 10.186, 7.612], [5.91, 2.218, 12.85], [2.565, 8.672, 6.839], [10.009, -0.159, 12.263], [9.697, 3.078, 6.77], [7.291, 3.009, 12.457], [5.603, 6.882, 12.227], [4.174, 6.05, 12.358], [2.15, 1.126, 6.239], [9.974, 0.565, 7.676], [9.91, 5.659, 6.646], [6.497, 2.114, 6.999], [3.332, 4.109, 10.139], [7.138, 0.727, 6.429], [9.373, 0.942, 11.31], [8.919, 4.444, 7.118], [8.658, 4.427, 8.737], [4.135, 9.626, 8.942], [7.282, 4.612, 9.643], [5.175, 8.872, 9.936], [0.681, 3.402, 11.61], [6.092, 4.233, 8.614], [1.928, 8.91, 13.044], [2.488, 2.455, 7.135], [8.942, 10.105, 8.495], [6.124, 3.7, 7.071], [1.508, 7.546, 6.356], [8.492, 1.073, 5.584], [7.043, 6.14, 10.134], [8.724, 0.322, 9.945], [9.593, 6.584, 10.431], [3.309, 4.565, 8.6], [6.03, 0.002, 5.483], [0.724, 1.404, 5.506], [4.018, 2.65, 10.025], [3.156, 3.225, 22.428], [4.906, 4.341, 22.709], [-0.34, 5.751, 22.227], [4.9, 5.712, 24.178], [1.45, 7.068, 20.332], [6.803, 0.49, 20.158], [6.663, 5.829, 20.186], [6.659, 1.758, 23.818], [6.657, 0.502, 22.236], [8.469, 9.819, 20.634], [1.405, 10.962, 24.19], [4.902, 3.5, 18.584], [6.654, 8.475, 22.419], [4.859, 10.119, 20.489], [-0.393, 9.864, 18.585], [8.156, 3.245, 16.842], [1.382, 8.479, 18.749], [2.962, 0.636, 20.164], [-0.294, 5.936, 20.079], [1.464, 3.288, 18.825], [3.145, 5.752, 22.227], [8.534, 3.332, 18.757], [8.41, 4.34, 22.712], [8.403, 5.715, 24.179], [3.418, 2.219, 19.079], [4.891, 4.578, 20.555], [8.412, 10.962, 24.188], [4.907, 10.963, 24.192], [4.904, 9.593, 22.719], [3.164, 5.995, 20.031], [3.153, 0.501, 22.235], [1.521, 2.808, 16.894], [-0.341, 3.225, 22.43], [3.15, 7.003, 23.812], [1.407, 4.342, 22.715], [-0.422, 0.697, 20.13], [-0.342, 0.503, 22.231], [-0.347, 8.477, 22.422], [4.91, 2.905, 24.238], [1.399, 8.156, 24.242], [8.43, 4.589, 20.586], [5.144, 7.122, 19.875], [6.178, 1.941, 18.91], [3.158, 1.756, 23.818], [8.198, 7.059, 19.888], [1.373, 9.788, 20.543], [8.188, 7.85, 16.709], [1.409, 2.905, 24.246], [4.904, 8.153, 24.24], [-0.228, 7.274, 18.554], [1.304, 1.823, 20.305], [6.652, 7.006, 23.808], [-0.3, 4.539, 18.637], [6.649, 5.751, 22.223], [4.717, 8.759, 18.662], [8.405, 9.593, 22.715], [-0.341, 1.754, 23.819], [1.587, 0.735, 14.814], [3.117, 7.435, 18.483], [8.573, 8.454, 18.478], [6.661, 3.226, 22.425], [8.4, 8.155, 24.239], [8.364, 1.824, 20.204], [1.429, 4.596, 20.564], [1.402, 9.593, 22.716], [3.152, 8.476, 22.428], [5.071, 3.458, 16.662], [3.096, 4.693, 18.533], [1.403, 5.713, 24.189], [8.408, 2.906, 24.245], [6.789, 9.622, 18.68], [-0.347, 7.007, 23.812], [9.747, 2.893, 14.942], [6.747, 5.281, 15.898], [9.609, 8.746, 14.754], [6.696, 4.7, 18.556], [4.674, 0.717, 14.708], [3.009, 9.997, 18.515], [3.266, 8.574, 15.322], [3.196, 3.177, 15.038], [1.559, 0.583, 12.765], [0.642, 0.598, 16.818], [1.188, 8.859, 16.717], [9.216, 10.992, 15.745], [6.664, 0.844, 16.479], [-0.355, 2.003, 18.505], [3.952, 5.632, 13.868], [2.953, 6.941, 11.715], [5.145, 8.744, 16.827]]}, "run_times": ["melt and quench of 2 cells with the learned potential PET-MAD, 64 runs (161 atoms): 1,944 to 5,264 s each on 4 vCPUs (AMD EPYC, Intel Xeon).", "r²SCAN relaxation in VASP, 128 runs (161 atoms): 1,142 to 6,429 s each on 16 vCPUs (AMD EPYC, Intel Xeon).", "HSE06 single point in VASP, 4 runs (161 atoms): 1,401 to 2,580 s each on 16 vCPUs (AMD EPYC)."]}